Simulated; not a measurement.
{"formula": "LiMgN", "space_group": "Pnma", "property": "band gap", "method": {"name": "HSE06, without phonons or spin–orbit coupling, but for the values that name the coupling", "program": "dft", "known_error": "In our tests on 150 semiconductors to which it gave 1 to 4 eV, HSE06 missed the measured gap by 0.3 eV on average, and was up to about 1 eV too narrow in ionic ones."}, "structure": {"cell": {"a": 7.13, "b": 3.482, "c": 4.983}, "sites": [["Li", "4c", 0.0968, 0.25, 0.0271], ["Mg", "4c", 0.1437, 0.25, 0.5198], ["N", "4c", 0.3796, 0.25, 0.7691]], "relaxed_in": "r²SCAN", "starting_structure": "a calculated one from the Materials Project"}, "values": {"band_gap_eV": 3.48, "gap_type": "direct", "valence_top_at": "Γ", "conduction_bottom_at": "Γ", "least_direct_gap_eV": 3.48, "band_gap_with_spin_orbit_eV": 3.48}, "measured": ["Measured on LiMgN (alloy, Fm-3m): band gap 3.3 eV.", "Measured on LiMgN (alloy, Fm-3m): band gap 3.2 eV (photoacoustic spectroscopy)."], "ground_state": {"method": "r²SCAN", "program": "dft", "energy_above_hull_meV_per_atom": 0, "band_gap_eV": 2.96, "magnetic_order": "none"}, "notes_on_the_results": {"notes": ["Spin–orbit coupling doesn't change the gap in r²SCAN on this structure, and so is taken not to change HSE06's."]}, "run_times": {"this_property": ["HSE06 single point with band energies (12 atoms, 108 k-points, bands at 4 k-points): 11 s on 16 vCPUs (AMD EPYC).", "r²SCAN+SOC single point with band energies (12 atoms, 80 k-points, with a search for the band edges over many further k-points): 5 s on 16 vCPUs (AMD EPYC).", "Together these used 4.3 vCPU-minutes.", "Of these, the runs added for a study of the band edges with spin–orbit coupling (methods run: r²SCAN+SOC) used 80 vCPU-seconds.", "A calculation may also rest on runs that weren't added for it."]}}